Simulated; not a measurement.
{"formula": "BaAg3F12", "space_group": "R-3c", "property": "electric field gradients and quadrupole couplings", "method": {"name": "r²SCAN", "program": "dft", "known_error": "In our tests on 74 crystals, none a known magnet or with a U, 83 quadrupole couplings lay typically 10% from the measured ones, but small ones can be far off, and in four salts with nearly degenerate d orbitals Fe's Mössbauer splittings were mostly 1.6 to 3 times too large."}, "notes": ["The gradients are for atoms at rest. Vzz is the tensor's principal value of largest size. A coupling is the size of eQVzz/h, for the isotope's tabulated quadrupole moment Q (Stone, IAEA, INDC(NDS)-0833, 2021). A site's number counts its element's sites in the structure's order.", "The gradients are those of the magnetic state, whose order, uneven filling of the orbitals or slight distortion can give a site a gradient or an asymmetry that the structure's symmetry forbids. Where it makes a site's atoms differ, the largest is given. An NQR line leaves out the hyperfine field of that order, which would split it.", "The remaining notes are on the crystal's structure and ground state.", "Without a U, r²SCAN can turn an insulating oxide or halide with moments into a metal.", "r²SCAN can give a metal moments that are too large, or that the real one lacks, and can choose the wrong order."], "caution": "Some of these results are doubtful; see the notes after them.", "structure": {"cell": {"a": 10.433, "c": 14.752}, "sites": [["Ag", "18e", 0.364, 0, 0.25], ["Ba", "6a", 0, 0, 0.25], ["F", "36f", 0.0284, 0.5097, 0.9167], ["F", "36f", 0.0836, 0.1834, 0.5892]], "relaxed_in": "r²SCAN", "starting_structure": "a calculated one from the Alexandria database"}, "values": {"sites": {"Ag": {"Vzz_1e21_V_per_m2": -14.8, "asymmetry": 0.13}, "Ba": {"Vzz_1e21_V_per_m2": 4.84, "asymmetry": 0.0, "Vzz_axis": "along c", "isotope": "137Ba", "quadrupole_coupling_size_MHz": 27.6, "highest_NQR_line_MHz": 13.8}, "F1": {"Vzz_1e21_V_per_m2": 18.6, "asymmetry": 0.24}, "F2": {"Vzz_1e21_V_per_m2": 22.4, "asymmetry": 0.23}}}, "ground_state": {"method": "r²SCAN", "program": "dft", "energy_above_hull_meV_per_atom": 54, "magnetic_order": "ferromagnetic", "kind_of_order_is_decided_in_this_method": false}, "notes_on_the_results": {"notes": ["At Ag, F1 and F2, a coarser mesh of k-points may change the gradient by up to a quarter, or by 0.04 × 10²¹ V/m² where it is small.", "The remaining notes are on the crystal's structure and ground state.", "The ground state's Fermi level lies less than 0.1 eV below a gap of about 2.0 eV, with 2 holes between them for every 32 atoms."]}, "run_times": {"this_property": ["r²SCAN single point with electric field gradients, 2 runs (32 atoms, spin-polarised): 47 s (112 k-points) and 89 s (256 k-points) on 16 vCPUs (AMD EPYC)."]}}